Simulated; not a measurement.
{"formula": "RbSbF6", "space_group": "R-3", "property": "dielectric response", "method": {"name": "r²SCAN perturbation theory, at 0 K", "program": "dft", "known_error": "In our tests against measurements, in r²SCAN, electronic permittivities of main-group and closed-shell compounds were typically 4% too high (65 crystals), and static ones under 20 were 4% off (85, mostly measured at room temperature)."}, "notes": ["The indices and the reflectance, at normal incidence, hold well below the gap and above the vibrations, and the polarisability is by Clausius and Mossotti's relation. A single permittivity is a mean over directions, and the single index and the reflectance follow from the mean electronic permittivity. The principal indices are listed lowest first, and the birefringence is their spread.", "Tensors have x along a and y in the plane of a and b, and a Born tensor is that of the atom at its site's listed position, with a row for each direction of the field.", "The listed frequencies are harmonic, at Γ and transverse, with each degenerate set given once. Stability away from Γ wasn't calculated.", "The values leave out spin–orbit coupling.", "The remaining notes are on the crystal's structure and ground state.", "The gap of a halide in r²SCAN is typically 25 to 35% too narrow, by our tests."], "structure": {"cell": {"a": 7.616, "c": 7.703}, "sites": [["Rb", "3a", 0, 0, 0], ["Sb", "3b", 0, 0, 0.5], ["F", "18f", 0.0585, 0.2236, 0.6454]], "relaxed_in": "r²SCAN", "starting_structure": "a calculated one from the Materials Project"}, "values": {"static_permittivity": 4.86, "electronic_permittivity": 2.01, "ionic_permittivity": 2.85, "refractive_index": 1.42, "principal_refractive_indices": [1.414, 1.414, 1.426], "birefringence": 0.012, "reflectance_below_the_gap": 0.03, "electronic_polarisability_Å3_per_formula_unit": 7.76, "static_permittivity_tensor": [[4.81, 0, 0], [0, 4.81, 0], [0, 0, 4.96]], "electronic_permittivity_tensor": [[2.0, 0, 0], [0, 2.0, 0], [0, 0, 2.03]], "born_charges_e": [{"site": "Rb", "mean": 1.27, "tensor": [[1.29, -0.03, 0], [0.03, 1.29, 0], [0, 0, 1.24]]}, {"site": "Sb", "mean": 3.98, "tensor": [[3.92, 0.06, 0], [-0.06, 3.92, 0], [0, 0, 4.11]]}, {"site": "F", "mean": -0.88, "tensor": [[-0.67, 0.09, 0.08], [0.1, -1.07, -0.26], [0.06, -0.26, -0.89]]}], "infrared_active_frequencies_cm-1": [77, 82, 182, 188, 257, 280, 634, 638], "permittivity_that_each_adds": [1.27, 0.69, 0.0, 0.0, 0.43, 0.2, 0.17, 0.08], "other_optical_frequencies_cm-1": [81, 88, 269, 282, 561, 629], "highest_polar_longitudinal_frequency_cm-1": 680}, "ground_state": {"method": "r²SCAN", "program": "dft", "energy_above_hull_meV_per_atom": 0, "magnetic_order": "none"}, "notes_on_the_results": {"notes": ["Of the 2.85 that the ions add to the mean permittivity, 1.27 comes from the vibration at 77 cm⁻¹ (kinetic energy 73% Rb, 14% F and 13% Sb), 0.69 from that at 82 cm⁻¹ (73% Rb, 16% F and 11% Sb) and 0.43 from that at 257 cm⁻¹ (72% F and 28% Sb). The polar vibrations' mean frequency, weighted by what each adds and taken over inverse squares, is 93 cm⁻¹.", "The lowest optical vibration's kinetic energy is 73% Rb, 14% F and 13% Sb, and the highest one's 78% F and 22% Sb.", "The structure's symmetry forbids piezoelectricity."]}, "run_times": {"this_property": ["r²SCAN DFPT Γ-point phonons, permittivity and Born charges with their ground state (8 atoms, 81 k-points, further k-points of its own for the field's response): 7 s on 16 vCPUs (AMD EPYC)."]}}